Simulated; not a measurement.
{"formula": "CaZn2", "space_group": "Imma", "property": "the elastic constants, and the bulk, shear and Young's moduli, in HSE06", "method": {"name": "small strains in HSE06, starting from the crystal as relaxed in HSE06", "program": "dft", "run_in": "HSE06", "as_run": ["The DFT code strained the relaxed crystal in HSE06. Its stresses are corrected for a coarse k-mesh by runs of r²SCAN. r²SCAN has next to no gap there, so a second coarse mesh checks that correction."], "in_general": "The crystal is relaxed in HSE06, with D3 dispersion if its ground state is in HSE06+D3 or has layers, chains or molecules, and strained slightly along each independent direction, in its magnetic order. Each cell's atoms are relaxed on a coarse k-mesh, and r²SCAN's change of stress on a fine one corrects for that, except in magnetic, correlated or nearly gapless insulators. The moduli are Hill's means at 0 K. The DFT code relaxes the crystal and each strained cell's atoms, and gives the stresses. Our own scripts combine them and fit the constants.", "caveats": ["Those differ slightly, which adds to the error of any difference between the runs, and can by itself fail a check."]}, "values": {"bulk_modulus_in_HSE06_in_GPa": 43, "shear_modulus_in_HSE06_in_GPa": 26, "Young's_modulus_in_HSE06_in_GPa": 64}, "structure": {"cell": {"a": 4.62, "b": 7.401, "c": 7.628}, "sites": [["Ca", "4e", 0, 0.25, 0.0485], ["Zn", "8h", 0, 0.0592, 0.6642]], "relaxed_in": "HSE06", "starting_structure": "a calculated one from the Materials Project"}, "notes_on_the_results": {"notes": ["The DFT code strained the relaxed crystal in HSE06. Its stresses are corrected for a coarse k-mesh by runs of r²SCAN. r²SCAN has next to no gap there, so a second coarse mesh checks that correction.", "Elastic constants in GPa (atoms relaxed under strains of about 2%, x along a and y in the plane of a and b): C₁₁ = 104, C₁₂ = 11.2, C₁₃ = 29.6, C₂₂ = 81.4, C₂₃ = 27.8, C₃₃ = 67.1, C₄₄ = 22.8, C₅₅ = 31.1, C₆₆ = 18.3.", "A polycrystal, by Hill's mean: bulk modulus 43.1 GPa, shear modulus 25.5 GPa, Young's modulus 64.0 GPa, Poisson's ratio 0.25.", "With 192 k-points on the coarse mesh in place of 144, the bulk and shear moduli are 43.0 and 24.6 GPa, and single strains' stiffnesses move by up to 8%.", "Held at HSE06's lattice and not its own, and with its atoms relaxed, r²SCAN gives a bulk modulus of 39.5 GPa and a shear modulus of 23.3 GPa."], "on_the_method": {"caveats": ["With 192 k-points on the coarse mesh in place of 144, the bulk and shear moduli are 43.0 and 24.6 GPa, and single strains' stiffnesses move by up to 8%."]}}, "run_times": {"this_calculation": ["r²SCAN relaxation in a fixed cell for the elastic constants, 7 runs (6 atoms, 15×15×15 k-mesh): from 62 s (4 steps) to 3.3 min (5 steps) on 16 vCPUs, summing to 11 min.", "HSE06 relaxation in a fixed cell for the elastic constants, 6 runs (6 atoms, 144 k-points): from 1.9 min (3 steps) to 3.5 min (5 steps) on 16 vCPUs (AMD EPYC), summing to 14 min.", "r²SCAN single point for the elastic constants, 12 runs (6 atoms): from 5 s (144 k-points) to 9 s (192 k-points) on 4 vCPUs (AMD EPYC), summing to 88 s.", "r²SCAN single point for the elastic constants, 6 runs (6 atoms, 15×15×15 k-mesh): 15 to 34 s each on 16 vCPUs, summing to 2.0 min.", "HSE06 single point for the elastic constants, 6 runs (6 atoms, 192 k-points): 49 to 67 s each on 16 vCPUs (AMD EPYC), summing to 6.0 min.", "Together these used 8.9 vCPU-hours."]}}